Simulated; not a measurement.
{"material": "amorphous In₁₃S₆₆Te₂₁", "family": "selector and phase-change alloys", "design": {"base": "S", "second": "Te", "second_percent": 21, "third": "In", "third_percent": 13, "fourth": null, "fourth_percent": 0}, "nominal_atomic_percent": {"In": 13.0, "S": 66.0, "Te": 21.0}, "method": "One cell of this glass. A learned potential (a NEP) made a melt of about 100 atoms at 1400 K. The DFT code then cooled it on r²SCAN+rVV10's own forces, from 1200 to 300 K at 14 K/ps under 0.3 GPa, at Γ, with large-core PAW datasets, a cutoff of 300 eV, a smearing of 0.15 eV, steps of 7 fs and a loose convergence of the electrons. It then relaxed the atoms and the volume at 0 K, with its usual datasets. One cell's values scatter about the glass's. The load was chosen to bring six trial glasses near their measured densities when a learned potential cooled them. So fast a quench leaves more disorder than a real glass has, and the composition may really crystallise or unmix. The DFT code calculated the cells in r²SCAN+rVV10 at Γ, without spin. A cell counts as relaxed if no force is over 0.15 eV/Å. A learned potential proposes how the ions follow a strain or a field, and directions in which it slides are pinned. That can leave one cell's modulus a fifth too high. The moduli are Voigt's averages, an upper bound. Neighbours are counted within 0.4 Å of the sum of their covalent radii but not across four-membered rings, and their means are over the atoms. The mean bond length averages each kind of bond's median. The formation energy is from the elements' crystals, in the same build and at the same cutoff but on their own k-meshes, with no correction. The electrons' responses are plain r²SCAN's. ε∞ and the Born charges are by perturbation theory, on a shifted 2×2×2 mesh. The spectrum is the DFT code's, of independent electrons on a 2×2×2 mesh, with the empty bands raised by HSE06's shift. Tauc's line is fitted where α is 100,000 to 400,000 per cm. The index is at 1550 nm, from that spectrum alone. The index leaves out the defects' absorption, below the Tauc gap or under 0.25 eV in r²SCAN. From that cut up to the foot of the range of Tauc's fit, or to 0.2 eV above the cut if that is higher, ε₂ is capped by a curve of Tauc's form, (1 − cut/E)², which is scaled to meet the spectrum there, so that ε₂ falls to zero with no step. That shape is a choice. The cut, and the share of ε₂ that the cap keeps, are the whole glass's. A nearly gapless cell's index can be a fifth from the others'.", "check_against_measurements": "None of these values has been checked against measurements.", "atoms_in_the_cell": {"In": 14, "S": 67, "Te": 21}, "density_g_per_cm3": 3.737, "youngs_modulus_gpa": null, "mean_coordination": 2.569, "mean_bond_length_angstrom": 2.43, "formation_energy_ev_per_atom": -0.144, "static_dielectric_constant": 11.379, "refractive_index": 2.689, "tauc_gap_ev": null, "bulk_modulus_gpa": null, "shear_modulus_gpa": null, "electronic_dielectric_constant": 7.418, "hse06_gap_between_levels_at_gamma_ev": 1.101, "failures": [], "structure_relaxed_by_dft": {"cubic_cell_side_angstrom": 14.193, "positions_angstrom": {"In": [[2.957, 6.251, 7.574], [0.012, 7.07, 9.642], [6.829, 3.78, 9.453], [2.811, 13.514, 5.169], [2.926, 13.647, 0.878], [3.154, 2.261, 7.299], [6.048, 0.001, 7.635], [1.68, 9.688, 6.965], [3.499, 6.132, 11.542], [3.245, 9.592, 10.058], [6.321, 7.424, 8.994], [10.133, 6.38, 8.956], [2.433, 13.035, 8.72], [2.696, 3.175, 4.067]], "S": [[4.294, 12.462, 7.13], [12.593, 13.945, 13.99], [1.744, 13.24, 12.901], [1.197, 8.62, 11.437], [5.91, 1.167, 2.228], [6.717, 5.756, 13.159], [1.223, 10.922, 9.133], [7.586, 8.183, 4.52], [1.372, 0.47, 7.188], [9.557, 11.917, 13.65], [11.829, 8.207, 9.73], [12.436, 9.932, 6.867], [11.025, 11.452, 6.971], [0.996, 2.385, 10.322], [8.318, 2.467, 11.097], [6.517, 9.391, 1.617], [5.262, 12.512, 0.158], [0.86, 1.945, 2.947], [11.11, 4.34, 9.982], [8.022, 9.169, 8.54], [1.093, 11.527, 5.47], [6.023, 9.146, 3.6], [1.992, 4.209, 6.336], [8.492, 3.309, 7.47], [10.268, 6.677, 6.504], [0.558, 7.492, 7.222], [7.304, 0.721, 5.588], [5.581, 6.336, 0.625], [1.384, 14.141, 2.895], [8.632, 9.78, 5.352], [8.784, 8.268, 13.727], [8.032, 6.017, 10.2], [7.842, 9.436, 12.331], [13.064, 4.751, 10.359], [6.682, 4.738, 5.097], [10.71, 2.294, 1.033], [14.035, 2.776, 13.419], [7.556, 3.939, 3.516], [9.231, 10.926, 11.883], [5.001, 8.039, 11.023], [5.108, 8.319, 0.534], [4.904, 1.843, 8.971], [9.156, 0.074, 6.083], [4.194, 1.453, 5.114], [9.497, 13.709, 2.444], [4.134, 4.815, 2.922], [12.056, 5.719, 6.101], [9.908, 1.446, 2.758], [1.954, 7.445, 12.961], [4.984, 5.886, 4.405], [3.89, 8.682, 7.636], [4.347, 1.589, 1.008], [1.05, 6.738, 4.185], [2.002, 8.463, 3.891], [11.995, 13.204, 7.217], [4.601, 11.328, 11.238], [10.986, 10.803, 0.426], [1.839, 2.935, 13.536], [1.998, 5.4, 9.74], [5.381, 5.418, 7.919], [4.162, 11.822, 3.563], [11.811, 7.523, 1.88], [12.077, 2.314, 7.197], [7.516, 10.38, 6.957], [10.058, 6.921, 12.837], [2.545, 2.233, 11.568], [2.945, 11.286, 2.046]], "Te": [[0.988, 5.444, 2.068], [8.966, 5.554, 2.198], [13.135, 5.027, 12.873], [6.329, 12.955, 2.114], [3.595, 13.485, 11.356], [12.668, 14.07, 4.898], [0.207, 10.323, 3.329], [9.865, 1.518, 8.066], [12.43, 5.109, 2.053], [12.288, 8.948, 4.661], [13.733, 8.599, 0.972], [12.013, 8.164, 12.197], [11.652, 0.577, 11.896], [7.304, 0.368, 11.598], [13.701, 0.355, 10.159], [11.489, 12.314, 3.343], [13.173, 11.652, 13.777], [11.71, 3.529, 5.184], [5.194, 4.069, 12.188], [7.951, 13.116, 9.349], [8.923, 3.736, 0.159]]}}, "notes_on_the_results": {"why_null": "Values of tauc_gap_ev that aren't known to be sound are left out. Values of youngs_modulus_gpa, bulk_modulus_gpa and shear_modulus_gpa that aren't known to be sound are left out."}, "run_times": ["melt and quench on a learned NEP in LAMMPS, and an anneal on PET-MAD-S 1.6, of which only 4 hot melts are used here, 6 runs (98 to 102 atoms): 1,458 to 1,749 s each on 4 vCPUs (AMD EPYC).", "r²SCAN+rVV10 dynamics in the DFT code, for one of a quench's four stages, 16 runs (98 to 102 atoms): 299 to 393 s each on one H100.", "r²SCAN+rVV10 relaxation, 4 runs (98 to 102 atoms): 118 to 247 s each on 8 vCPUs (AMD EPYC, Intel Xeon).", "r²SCAN optical spectrum and HSE06 levels in the DFT code, 4 runs (98 to 102 atoms): 72 to 222 s each on 16 vCPUs (AMD EPYC, Intel Xeon).", "r²SCAN+rVV10 elastic constants in the DFT code, with the ions' moves proposed by the learned potential PET-MAD-S 1.6, 4 runs (98 to 102 atoms): 264 to 325 s each on 16 vCPUs (AMD EPYC, Intel Xeon).", "r²SCAN response to a field in the DFT code, 4 runs (98 to 102 atoms): 17 to 20 s each on one H100.", "r²SCAN+rVV10 force constants in the DFT code, along moves proposed by the learned potential PET-MAD-S 1.6, 4 runs (98 to 102 atoms): 143 to 293 s each on 16 vCPUs (Intel Xeon)."]}